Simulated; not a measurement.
{"formula": "La3Ru2Pd2Ge4", "space_group": "Immm", "property": "relaxed structure and formation energy", "method": {"name": "r²SCAN", "program": "dft", "known_error": "On alloys and other crystals with few anions or none in our tests, it missed measured formation enthalpies by 0.05 eV per atom and volumes by 1.5% on average. Its competing phases and elements may have used any of our builds. Put on one zero, their energies agreed within 0.13 meV per atom in nine of ten, but about one magnetic run in fifty ended in another state."}, "notes": ["A learned potential took the relaxation's first steps, and DFT finished it. No distortion of lower symmetry was looked for, except any that an order of spins or orbitals brings, so the crystal may be unstable against one.", "The hull is built from a list of measured and predicted phases of these elements, in the same method. Most of those were relaxed by a learned potential and then loosely by DFT, which in a few left the potential's cell as it was.", "In our tests the cohesive energies of 22 transition metals missed by 0.4 eV per atom on average, and a compound carries its elements' errors in proportion.", "The states at the Fermi level are averaged over about 0.1 eV.", "A label such as La1 counts that element's sites, in the structure's order.", "Our list of phases has no other structure of this formula, so none was compared."], "values": {"formation_energy_eV_per_atom": -0.897, "energy_above_hull_meV_per_atom": 0, "cohesive_energy_eV_per_atom": 5.27, "band_gap_eV": 0.0, "states_at_fermi_level_per_eV_per_atom": 0.55, "unenhanced_sommerfeld_coefficient_mJ_per_K2_per_mol_of_atoms": 1.29, "density_g_per_cm3": 8.05, "volume_Å3_per_atom": 21.05, "magnetic_order": "none", "dimensions_of_bonding": 3, "is_polar": false, "nearest_neighbours_Å": {"Ru–Ge": 2.44, "Ge–Ge": 2.49, "Pd–Ge": 2.5, "La–Ru": 3.23, "La–Pd": 3.27}, "neighbours": {"La1": "4 Pd at 3.27 Å and 8 Ge at 3.30 Å", "La2": "4 Ru (2 at 3.23 and 2 at 3.25 Å), 6 Ge (4 at 3.30 and 2 at 3.31 Å) and 4 Pd at 3.33 Å [1 more Ge at 3.59 Å]", "Ru": "4 Ge (2 at 2.44 and 2 at 2.48 Å), 4 Ru at 3.06 Å and 4 La (2 at 3.23 and 2 at 3.25 Å)", "Pd": "3 Ge (2 at 2.50 and 1 at 2.54 Å) and 6 La (2 at 3.27 and 4 at 3.33 Å)", "Ge1": "1 Ge at 2.49 Å, 2 Pd at 2.50 Å and 6 La (4 at 3.30 and 2 at 3.31 Å)", "Ge2": "4 Ru (2 at 2.44 and 2 at 2.48 Å), 1 Pd at 2.54 Å and 4 La at 3.30 Å [1 more La at 3.59 Å]"}, "lowest_mixture_of_other_formulas": [{"formula": "LaPdGe", "space_group": "Pnma", "share_of_atoms": 0.545, "formation_energy_eV_per_atom": -1.019, "structure_is_by_analogy": true}, {"formula": "LaRu2Ge2", "space_group": "I4/mmm", "share_of_atoms": 0.455, "formation_energy_eV_per_atom": -0.738, "structure_is_from": "the Materials Project"}], "energy_above_that_mixture_meV_per_atom": -6}, "structure": {"cell": {"a": 4.284, "b": 4.37, "c": 24.738}, "sites": [["La", "2a", 0, 0, 0], ["La", "4j", 0.5, 0, 0.3476], ["Ru", "4i", 0, 0, 0.2499], ["Pd", "4j", 0.5, 0, 0.0997], ["Ge", "4i", 0, 0, 0.4497], ["Ge", "4j", 0.5, 0, 0.2025]], "relaxed_in": "r²SCAN", "before_relaxation": {"source": "a calculated one from the Open Quantum Materials Database", "space_group": "Immm", "cell": {"a": 4.281, "b": 4.401, "c": 24.882}, "sites": [["La", "2a", 0, 0, 0], ["La", "4j", 0.5, 0, 0.3477], ["Ru", "4i", 0, 0, 0.2502], ["Pd", "4j", 0.5, 0, 0.0993], ["Ge", "4i", 0, 0, 0.4497], ["Ge", "4j", 0.5, 0, 0.2017]]}}, "notes_on_the_results": {"notes": ["The formation energy is relative to double hcp La, hcp Ru, fcc Pd (ferromagnetic in r²SCAN, unlike the real metal; the moments lower that metal by about 10 meV per Pd atom) and diamond Ge.", "The relaxed crystal is itself among the listed phases, one from OQMD.", "No lower state came from starting with parallel or opposed spins."]}, "run_times": {"relaxation_and_ground_state": ["The learned potential PET-MAD, first guess at the structure, which DFT may not use (11 atoms): 15 s on 4 vCPUs (AMD EPYC).", "r²SCAN single point, 8 runs (11 atoms): from 16 s (49 k-points, spin-polarised) to 42 s (400 k-points) on 4 vCPUs (AMD EPYC), summing to 3.4 min.", "r²SCAN single point, 4 runs (22 atoms, spin-polarised, light settings): from 21 s (64 k-points) to 36 s (100 k-points) on 16 vCPUs (AMD EPYC), summing to 1.8 min.", "r²SCAN relaxation (11 atoms, 200 k-points, 5 steps): 16 s on 16 vCPUs (AMD EPYC).", "r²SCAN single point with band energies (11 atoms, 200 k-points, bands at 171 k-points): 22 s on 16 vCPUs (AMD EPYC).", "Together these used 53 vCPU-minutes."]}}